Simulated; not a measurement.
{"material": "amorphous Mg₀.₆Ti₀.₄O₁.₄ on Si", "family": "amorphous insulators on silicon, germanium and other cubic channels", "design": {"channel": "Si", "host": "Mg", "guest": "Ti", "share": 0.4, "nitrogen": 0}, "what": "one periodic stack of amorphous Mg₀.₆Ti₀.₄O₁.₄ and Si(001), with two interfaces", "formula": "Mg33Ti22O93Si88", "method": "A stack is periodic, with two abrupt interfaces on Si(001), and has no native oxide, interlayer, hydrogen or fixed charge. The insulator has just enough extra anions to take the electrons of the faces' cut bonds. The insulator was melted and quenched between the faces by the learned potential PET-MAD, with every mass set to 25 u, under restraints that keep the channel whole, its back bonds free of anions, the anions apart and the film unpolarised. Then r²SCAN relaxed it for up to about eight steps at one k-point, with the channel's inner planes held, and lined up the two sides by the potentials at their atoms. The insulator's edges are medians over 6 cells of the glass alone, which PET-MAD quenched and r²SCAN relaxed. They are from PBE0 with 1/ε∞ of exact exchange, in one snapshot of PET-MAD's zero-point and 300 K vibrations. The channel's edges are HSE06's at r²SCAN's lattice, with the valence edge raised as spin–orbit coupling raises r²SCAN's. The code is our DFT code, but for the channel's lattice and spin–orbit shift and the glass's ε∞, which are VASP's.", "check_against_measurements": {"summary": "This method failed its check, against internal photoemission from one group on 12 channels and photoemission from seven groups on silicon. Between channels, a change in the insulator's conduction edge over the channel's valence edge was 0.68 eV off (root mean square), where 0.5 was allowed and predicting no change gives 0.70. A change of insulator was 0.69 eV off for electrons, against 0.64, and 0.87 for holes, against 0.92. Without silica, both were about twice as far off as predicting no change. Against internal photoemission, the conduction edges of insulators other than silica lay 0.5 eV too low on silicon, on average, and 0.5 eV too high on germanium. Barriers for holes were 0.7 eV too high on average, and Al₂O₃'s and HfO₂'s on silicon 0.9 to 2.3 eV too high. Nine of the alloy channels weren't compared, SiGe among them. The channel's gap, which the barrier for electrons subtracts, is unchecked, as are the density, the permittivity and the bonds.", "properties": {}}, "caveats": ["The potential feels no long-range field, and it sets where the ions near the interface end up, and so the interface's dipole. Melting eight pairs again in r²SCAN moved their mean barriers by up to 0.7 eV, and the standard errors leave that out.", "A stack has a gap if r²SCAN gives it over 0.3 eV at its one k-point. The others are averaged in, and the mean is unsound if they are the majority.", "By our own rule, a cell is partly crystallised if its cations' strongest Bragg peak is over half a perfect crystal's. Glassy ones have 0.15 to 0.4 of it, and some lie between.", "The hybrid's gaps of these glasses can miss those of real films by about 2 eV either way. Silica's is 9.9 eV against a measured 8.9 (Afanas'ev and Stesmans, 2000)."], "against_photoemission": "This very pair wasn't compared. In the check's MgO on Si, the insulator's conduction edge over the channel's valence edge is 0.80 eV below one group's measured value, and the barrier for holes is 0.31 eV above what follows from that group's gap of the insulator. This design may miss by another amount.", "this_stack": {"electron_barrier_ev": 1.086, "hole_barrier_ev": 3.647, "r2scan_gap_at_one_k_point_ev": 0.368}, "mean_of_all_stacks": {"electron_barrier_ev": 1.045, "hole_barrier_ev": 3.691, "percent_with_a_gap": 90.0}, "partly_crystallised": false, "strongest_bragg_peak_of_the_cations": 0.156, "mean_atom_of_the_channel_faces": {"bonds_to_insulator_anions": 2.0, "bonds_to_insulator_cations": 0.062, "bonds_along_the_face": 0.0, "share_with_under_four_bonds": 0.0}, "largest_force_left_ev_angstrom": 0.434, "quench_ps": 14.7, "structure_from_learned_potential": {"lattice_angstrom": [[10.88, 0.0, 0.0], [0.0, 10.88, 0.0], [0.0, 0.0, 31.377]], "sites_fractional": [["Si", 0.9697, 0.9693, 0.4421], ["Si", 0.2683, 0.2573, 0.4341], ["Si", 0.9871, 0.4659, 0.4426], ["Si", 0.2734, 0.7718, 0.4345], ["Si", 0.489, 0.9736, 0.4404], ["Si", 0.7667, 0.271, 0.4328], ["Si", 0.4639, 0.4717, 0.4358], ["Si", 0.7745, 0.7575, 0.4293], ["Si", 0.1271, 0.3709, 0.3927], ["Si", 0.3831, 0.1183, 0.3931], ["Si", 0.1269, 0.8822, 0.3944], ["Si", 0.3722, 0.6238, 0.3913], ["Si", 0.6213, 0.3789, 0.3919], ["Si", 0.8751, 0.1195, 0.3941], ["Si", 0.6251, 0.8709, 0.3915], ["Si", 0.8908, 0.6145, 0.3924], ["Si", 0.0004, 0.2463, 0.3489], ["Si", 0.2501, 0.0031, 0.3484], ["Si", 0.0061, 0.7508, 0.3489], ["Si", 0.2459, 0.4995, 0.3477], ["Si", 0.5018, 0.2477, 0.3481], ["Si", 0.7485, 0.0001, 0.3482], ["Si", 0.5004, 0.7468, 0.3475], ["Si", 0.7513, 0.5025, 0.3483], ["Si", 0.125, 0.125, 0.3034], ["Si", 0.375, 0.375, 0.3034], ["Si", 0.125, 0.625, 0.3034], ["Si", 0.375, 0.875, 0.3034], ["Si", 0.625, 0.125, 0.3034], ["Si", 0.875, 0.375, 0.3034], ["Si", 0.625, 0.625, 0.3034], ["Si", 0.875, 0.875, 0.3034], ["Si", 0.0, 0.0, 0.2601], ["Si", 0.25, 0.25, 0.2601], ["Si", 0.0, 0.5, 0.2601], ["Si", 0.25, 0.75, 0.2601], ["Si", 0.5, 0.0, 0.2601], ["Si", 0.75, 0.25, 0.2601], ["Si", 0.5, 0.5, 0.2601], ["Si", 0.75, 0.75, 0.2601], ["Si", 0.125, 0.375, 0.2167], ["Si", 0.375, 0.125, 0.2167], ["Si", 0.125, 0.875, 0.2167], ["Si", 0.375, 0.625, 0.2167], ["Si", 0.625, 0.375, 0.2167], ["Si", 0.875, 0.125, 0.2167], ["Si", 0.625, 0.875, 0.2167], ["Si", 0.875, 0.625, 0.2167], ["Si", 0.0, 0.25, 0.1734], ["Si", 0.25, 0.0, 0.1734], ["Si", 0.0, 0.75, 0.1734], ["Si", 0.25, 0.5, 0.1734], ["Si", 0.5, 0.25, 0.1734], ["Si", 0.75, 0.0, 0.1734], ["Si", 0.5, 0.75, 0.1734], ["Si", 0.75, 0.5, 0.1734], ["Si", 0.125, 0.125, 0.13], ["Si", 0.375, 0.375, 0.13], ["Si", 0.125, 0.625, 0.13], ["Si", 0.375, 0.875, 0.13], ["Si", 0.625, 0.125, 0.13], ["Si", 0.875, 0.375, 0.13], ["Si", 0.625, 0.625, 0.13], ["Si", 0.875, 0.875, 0.13], ["Si", 0.0002, 0.0023, 0.0882], ["Si", 0.2531, 0.2476, 0.0883], ["Si", 0.0022, 0.4986, 0.0854], ["Si", 0.2535, 0.7473, 0.0854], ["Si", 0.5016, 0.0007, 0.0865], ["Si", 0.7472, 0.2536, 0.0845], ["Si", 0.4981, 0.5017, 0.0845], ["Si", 0.7556, 0.7453, 0.0889], ["Si", 0.137, 0.3749, 0.0445], ["Si", 0.372, 0.1227, 0.0435], ["Si", 0.1282, 0.8796, 0.046], ["Si", 0.3804, 0.6319, 0.038], ["Si", 0.6203, 0.3768, 0.0388], ["Si", 0.8837, 0.1316, 0.0439], ["Si", 0.6396, 0.8775, 0.0478], ["Si", 0.8723, 0.6226, 0.0427], ["Si", 0.0298, 0.2352, 0.0015], ["Si", 0.2292, 0.0168, 0.9992], ["Si", 0.986, 0.7719, 0.0059], ["Si", 0.2732, 0.479, 0.9969], ["Si", 0.4714, 0.2617, 0.9982], ["Si", 0.7847, 0.9803, 0.0044], ["Si", 0.5321, 0.7545, 0.0009], ["Si", 0.7233, 0.5295, 0.997], ["O", 0.995, 0.0043, 0.4924], ["Mg", 0.5578, 0.4295, 0.7268], ["Mg", 0.214, 0.6522, 0.6831], ["O", 0.0988, 0.6622, 0.7415], ["Mg", 0.3739, 0.8051, 0.7575], ["O", 0.5898, 0.7594, 0.5465], ["O", 0.9272, 0.4507, 0.6997], ["O", 0.8816, 0.4179, 0.783], ["Ti", 0.0752, 0.8352, 0.7385], ["O", 0.227, 0.84, 0.7104], ["O", 0.9883, 0.3051, 0.96], ["O", 0.316, 0.1922, 0.6239], ["O", 0.0531, 0.719, 0.9642], ["O", 0.9973, 0.0563, 0.8944], ["Mg", 0.2498, 0.553, 0.767], ["Ti", 0.4639, 0.1328, 0.6008], ["O", 0.3857, 0.4335, 0.8509], ["O", 0.5402, 0.0078, 0.487], ["Ti", 0.8196, 0.033, 0.7628], ["Ti", 0.1213, 0.6531, 0.9166], ["O", 0.5714, 0.805, 0.6426], ["O", 0.9241, 0.6428, 0.8143], ["Mg", 0.669, 0.2449, 0.665], ["O", 0.3758, 0.3729, 0.9799], ["O", 0.5941, 0.5646, 0.6874], ["O", 0.2028, 0.7102, 0.4726], ["O", 0.584, 0.3782, 0.9033], ["Ti", 0.2134, 0.0995, 0.7738], ["Mg", 0.442, 0.0238, 0.8302], ["O", 0.2776, 0.1642, 0.7192], ["Mg", 0.5675, 0.9509, 0.6851], ["O", 0.1085, 0.019, 0.7365], ["O", 0.6742, 0.5078, 0.5413], ["O", 0.2361, 0.2591, 0.8946], ["O", 0.7075, 0.3231, 0.7226], ["O", 0.4932, 0.1859, 0.954], ["Ti", 0.2076, 0.817, 0.8426], ["Mg", 0.1638, 0.7297, 0.5287], ["Ti", 0.935, 0.9353, 0.5546], ["Mg", 0.9425, 0.575, 0.7489], ["O", 0.4325, 0.9927, 0.5753], ["O", 0.0349, 0.4917, 0.4896], ["Mg", 0.099, 0.1344, 0.5151], ["O", 0.4859, 0.3156, 0.6805], ["Ti", 0.9284, 0.7963, 0.831], ["Mg", 0.4025, 0.6208, 0.8565], ["O", 0.0592, 0.2599, 0.6428], ["Mg", 0.6669, 0.1375, 0.8553], ["O", 0.5444, 0.2255, 0.5578], ["O", 0.7651, 0.6197, 0.7494], ["O", 0.7777, 0.4716, 0.9539], ["O", 0.2705, 0.7068, 0.8928], ["O", 0.015, 0.3144, 0.8655], ["Mg", 0.6777, 0.7926, 0.7641], ["O", 0.4232, 0.4991, 0.5722], ["Mg", 0.9761, 0.073, 0.6821], ["Ti", 0.1507, 0.1714, 0.6073], ["O", 0.3535, 0.6839, 0.6405], ["O", 0.3039, 0.2286, 0.8039], ["O", 0.9121, 0.1593, 0.7364], ["O", 0.2262, 0.4448, 0.6823], ["O", 0.771, 0.0228, 0.5489], ["O", 0.4934, 0.8549, 0.9649], ["Mg", 0.5641, 0.0215, 0.9438], ["Mg", 0.4153, 0.3163, 0.9084], ["O", 0.7986, 0.2658, 0.558], ["O", 0.3188, 0.9758, 0.7835], ["Ti", 0.2473, 0.0066, 0.6883], ["Mg", 0.9998, 0.6254, 0.5903], ["O", 0.268, 0.9698, 0.9519], ["O", 0.9695, 0.4456, 0.5918], ["O", 0.5904, 0.4441, 0.7918], ["O", 0.8484, 0.8721, 0.7834], ["Ti", 0.9363, 0.1672, 0.8572], ["O", 0.3855, 0.8628, 0.4562], ["O", 0.0071, 0.784, 0.5535], ["O", 0.7948, 0.2256, 0.8877], ["O", 0.5749, 0.9965, 0.8825], ["O", 0.8677, 0.8606, 0.4493], ["O", 0.662, 0.6873, 0.821], ["O", 0.7865, 0.4809, 0.8567], ["Ti", 0.6985, 0.1676, 0.5307], ["Ti", 0.6165, 0.631, 0.5106], ["Mg", 0.4086, 0.8511, 0.6141], ["O", 0.2045, 0.5146, 0.9523], ["Ti", 0.865, 0.3266, 0.7348], ["O", 0.3631, 0.6407, 0.7241], ["O", 0.502, 0.5243, 0.4836], ["Mg", 0.9253, 0.7705, 0.6506], ["O", 0.8724, 0.3678, 0.4481], ["Ti", 0.4895, 0.687, 0.6844], ["O", 0.5174, 0.2017, 0.8308], ["Ti", 0.7409, 0.3899, 0.9028], ["O", 0.8917, 0.8793, 0.9854], ["O", 0.1692, 0.5778, 0.566], ["O", 0.3045, 0.7083, 0.8095], ["O", 0.2876, 0.9492, 0.8676], ["O", 0.5332, 0.8067, 0.7255], ["Mg", 0.0583, 0.4516, 0.653], ["O", 0.0919, 0.1526, 0.8162], ["O", 0.6894, 0.0067, 0.7323], ["O", 0.1327, 0.0257, 0.6491], ["O", 0.5922, 0.0923, 0.6379], ["O", 0.8056, 0.8462, 0.872], ["Mg", 0.8898, 0.2766, 0.6147], ["O", 0.0598, 0.7857, 0.8763], ["Mg", 0.5196, 0.3991, 0.5356], ["O", 0.8351, 0.1397, 0.6511], ["O", 0.7012, 0.2196, 0.4759], ["O", 0.6263, 0.6426, 0.9862], ["Mg", 0.79, 0.4636, 0.5831], ["O", 0.3912, 0.9659, 0.6657], ["Ti", 0.3239, 0.6156, 0.5854], ["O", 0.3338, 0.7679, 0.5582], ["O", 0.5039, 0.7516, 0.8826], ["O", 0.8113, 0.1067, 0.8169], ["Mg", 0.9714, 0.4769, 0.8376], ["O", 0.0444, 0.0473, 0.5726], ["O", 0.3818, 0.3946, 0.7525], ["Mg", 0.7526, 0.0323, 0.6134], ["O", 0.952, 0.873, 0.7017], ["O", 0.3712, 0.3603, 0.4522], ["Mg", 0.6961, 0.758, 0.5996], ["O", 0.7459, 0.378, 0.6343], ["O", 0.8149, 0.6368, 0.6216], ["Mg", 0.7655, 0.5221, 0.6694], ["Mg", 0.1846, 0.0734, 0.9065], ["O", 0.1275, 0.1244, 0.9862], ["O", 0.2009, 0.1883, 0.4718], ["O", 0.1496, 0.4436, 0.8091], ["Mg", 0.8725, 0.9414, 0.9208], ["O", 0.846, 0.8812, 0.607], ["O", 0.0419, 0.5345, 0.8927], ["Ti", 0.3328, 0.3235, 0.6987], ["Ti", 0.454, 0.3437, 0.8083], ["Mg", 0.4601, 0.8835, 0.524], ["O", 0.0834, 0.8549, 0.8017], ["Ti", 0.1799, 0.2999, 0.8361], ["Mg", 0.098, 0.3794, 0.9211], ["O", 0.0619, 0.6476, 0.6487], ["O", 0.5653, 0.8997, 0.8077], ["Ti", 0.6239, 0.8348, 0.8563], ["O", 0.143, 0.2587, 0.5582], ["Ti", 0.728, 0.5459, 0.8021], ["Mg", 0.3744, 0.8463, 0.9171], ["O", 0.7371, 0.0187, 0.9573], ["O", 0.7167, 0.6862, 0.4704], ["Mg", 0.0883, 0.4245, 0.5429]]}, "structure_after_r2scan": {"lattice_angstrom": [[10.88, 0.0, 0.0], [0.0, 10.88, 0.0], [0.0, 0.0, 31.377]], "sites_fractional": [["Si", 0.9719, 0.9662, 0.4372], ["Si", 0.2676, 0.2576, 0.4321], ["Si", 0.9847, 0.478, 0.4401], ["Si", 0.2775, 0.7739, 0.4312], ["Si", 0.4905, 0.9769, 0.4384], ["Si", 0.7729, 0.2734, 0.4324], ["Si", 0.4639, 0.4733, 0.4327], ["Si", 0.7716, 0.7556, 0.4268], ["Si", 0.1257, 0.3746, 0.3928], ["Si", 0.3836, 0.1195, 0.3921], ["Si", 0.1294, 0.8824, 0.3919], ["Si", 0.3743, 0.6252, 0.389], ["Si", 0.624, 0.3784, 0.3919], ["Si", 0.8768, 0.121, 0.3931], ["Si", 0.6252, 0.8729, 0.3907], ["Si", 0.887, 0.6153, 0.3899], ["Si", 0.0013, 0.2485, 0.3483], ["Si", 0.2521, 0.0038, 0.3471], ["Si", 0.006, 0.7509, 0.3476], ["Si", 0.2458, 0.4995, 0.347], ["Si", 0.5032, 0.2484, 0.3477], ["Si", 0.7494, 0.0013, 0.3476], ["Si", 0.5017, 0.7487, 0.3464], ["Si", 0.7504, 0.5007, 0.3471], ["Si", 0.125, 0.125, 0.3034], ["Si", 0.375, 0.375, 0.3034], ["Si", 0.125, 0.625, 0.3034], ["Si", 0.375, 0.875, 0.3034], ["Si", 0.625, 0.125, 0.3034], ["Si", 0.875, 0.375, 0.3034], ["Si", 0.625, 0.625, 0.3034], ["Si", 0.875, 0.875, 0.3034], ["Si", 0.0, 0.0, 0.2601], ["Si", 0.25, 0.25, 0.2601], ["Si", 0.0, 0.5, 0.2601], ["Si", 0.25, 0.75, 0.2601], ["Si", 0.5, 0.0, 0.2601], ["Si", 0.75, 0.25, 0.2601], ["Si", 0.5, 0.5, 0.2601], ["Si", 0.75, 0.75, 0.2601], ["Si", 0.125, 0.375, 0.2167], ["Si", 0.375, 0.125, 0.2167], ["Si", 0.125, 0.875, 0.2167], ["Si", 0.375, 0.625, 0.2167], ["Si", 0.625, 0.375, 0.2167], ["Si", 0.875, 0.125, 0.2167], ["Si", 0.625, 0.875, 0.2167], ["Si", 0.875, 0.625, 0.2167], ["Si", 0.0, 0.25, 0.1734], ["Si", 0.25, 0.0, 0.1734], ["Si", 0.0, 0.75, 0.1734], ["Si", 0.25, 0.5, 0.1734], ["Si", 0.5, 0.25, 0.1734], ["Si", 0.75, 0.0, 0.1734], ["Si", 0.5, 0.75, 0.1734], ["Si", 0.75, 0.5, 0.1734], ["Si", 0.125, 0.125, 0.13], ["Si", 0.375, 0.375, 0.13], ["Si", 0.125, 0.625, 0.13], ["Si", 0.375, 0.875, 0.13], ["Si", 0.625, 0.125, 0.13], ["Si", 0.875, 0.375, 0.13], ["Si", 0.625, 0.625, 0.13], ["Si", 0.875, 0.875, 0.13], ["Si", 0.9975, 0.0037, 0.0879], ["Si", 0.2496, 0.2499, 0.0877], ["Si", 0.9994, 0.4999, 0.0848], ["Si", 0.2506, 0.7486, 0.085], ["Si", 0.4988, 0.0022, 0.0862], ["Si", 0.7446, 0.2548, 0.0841], ["Si", 0.4952, 0.5021, 0.0838], ["Si", 0.7526, 0.7472, 0.0883], ["Si", 0.1288, 0.3723, 0.0429], ["Si", 0.3662, 0.1223, 0.0426], ["Si", 0.1223, 0.8794, 0.0451], ["Si", 0.3735, 0.6304, 0.0368], ["Si", 0.6147, 0.3757, 0.0374], ["Si", 0.8761, 0.1283, 0.0431], ["Si", 0.6311, 0.8757, 0.0466], ["Si", 0.866, 0.6212, 0.0414], ["Si", 0.0204, 0.2306, 0.0002], ["Si", 0.2222, 0.0172, 0.9984], ["Si", 0.9761, 0.7741, 0.0057], ["Si", 0.2636, 0.4773, 0.9957], ["Si", 0.4628, 0.2614, 0.9965], ["Si", 0.7733, 0.9794, 0.0029], ["Si", 0.5249, 0.7517, 0.9993], ["Si", 0.7142, 0.5297, 0.9955], ["O", 0.9987, 0.998, 0.4872], ["Mg", 0.5275, 0.4367, 0.7268], ["Mg", 0.1844, 0.6637, 0.6823], ["O", 0.0709, 0.6704, 0.7403], ["Mg", 0.3805, 0.8131, 0.7652], ["O", 0.5762, 0.7578, 0.543], ["O", 0.9023, 0.4514, 0.6986], ["O", 0.854, 0.4182, 0.7814], ["Ti", 0.0441, 0.8435, 0.7362], ["O", 0.1771, 0.8479, 0.7001], ["O", 0.9709, 0.2959, 0.9585], ["O", 0.287, 0.1911, 0.6085], ["O", 0.0421, 0.724, 0.9628], ["O", 0.9762, 0.0535, 0.8929], ["Mg", 0.2233, 0.5696, 0.7667], ["Ti", 0.4402, 0.1326, 0.5934], ["O", 0.3612, 0.4342, 0.8521], ["O", 0.537, 0.0145, 0.4862], ["Ti", 0.7932, 0.035, 0.7628], ["Ti", 0.1046, 0.6484, 0.917], ["O", 0.5364, 0.8147, 0.6401], ["O", 0.8987, 0.6413, 0.8114], ["Mg", 0.6376, 0.2583, 0.6628], ["O", 0.3661, 0.3721, 0.977], ["O", 0.5556, 0.571, 0.6868], ["O", 0.2099, 0.7095, 0.4691], ["O", 0.5624, 0.3771, 0.9], ["Ti", 0.1884, 0.1045, 0.7732], ["Mg", 0.4152, 0.0249, 0.8297], ["O", 0.2428, 0.1754, 0.7182], ["Mg", 0.5382, 0.9625, 0.6816], ["O", 0.0818, 0.0231, 0.7365], ["O", 0.6665, 0.5025, 0.5387], ["O", 0.2139, 0.2607, 0.8938], ["O", 0.6781, 0.3354, 0.7199], ["O", 0.4822, 0.1856, 0.9518], ["Ti", 0.1805, 0.8183, 0.8426], ["Mg", 0.1232, 0.6982, 0.5186], ["Ti", 0.9157, 0.9329, 0.5497], ["Mg", 0.9211, 0.5743, 0.7481], ["O", 0.4206, 0.9856, 0.5705], ["O", 0.0277, 0.5233, 0.4868], ["Mg", 0.0903, 0.1319, 0.5104], ["O", 0.4474, 0.3237, 0.6819], ["Ti", 0.9045, 0.7949, 0.8297], ["Mg", 0.3737, 0.6193, 0.8578], ["O", 0.0343, 0.2835, 0.6349], ["Mg", 0.6415, 0.1418, 0.8561], ["O", 0.5164, 0.2175, 0.5496], ["O", 0.7409, 0.6142, 0.7446], ["O", 0.764, 0.4721, 0.9512], ["O", 0.2497, 0.7086, 0.8934], ["O", 0.9912, 0.3149, 0.8644], ["Mg", 0.6628, 0.7865, 0.7602], ["O", 0.4101, 0.5064, 0.5684], ["Mg", 0.9434, 0.0786, 0.6827], ["Ti", 0.1171, 0.1814, 0.6011], ["O", 0.3242, 0.6869, 0.6385], ["O", 0.2792, 0.2344, 0.8023], ["O", 0.8851, 0.1627, 0.7374], ["O", 0.1949, 0.4588, 0.6859], ["O", 0.761, 0.9847, 0.5291], ["O", 0.4836, 0.8489, 0.9622], ["Mg", 0.5485, 0.0176, 0.9431], ["Mg", 0.3924, 0.3198, 0.9105], ["O", 0.7587, 0.1942, 0.5655], ["O", 0.2964, 0.981, 0.78], ["Ti", 0.2131, 0.0149, 0.6865], ["Mg", 0.986, 0.6343, 0.5893], ["O", 0.2613, 0.9706, 0.9507], ["O", 0.9272, 0.4641, 0.5868], ["O", 0.5666, 0.4464, 0.7916], ["O", 0.8229, 0.871, 0.7814], ["Ti", 0.913, 0.1666, 0.857], ["O", 0.3876, 0.8668, 0.4537], ["O", 0.98, 0.776, 0.5487], ["O", 0.7728, 0.2278, 0.887], ["O", 0.5522, 0.9944, 0.8799], ["O", 0.8713, 0.8562, 0.4431], ["O", 0.6443, 0.6901, 0.8169], ["O", 0.7632, 0.4812, 0.8548], ["Ti", 0.671, 0.1283, 0.5222], ["Ti", 0.612, 0.629, 0.5085], ["Mg", 0.3741, 0.8566, 0.612], ["O", 0.1911, 0.512, 0.9509], ["Ti", 0.8357, 0.3284, 0.7325], ["O", 0.3339, 0.6658, 0.7247], ["O", 0.4976, 0.5281, 0.4805], ["Mg", 0.8953, 0.7841, 0.6491], ["O", 0.8782, 0.3708, 0.4481], ["Ti", 0.459, 0.6991, 0.6831], ["O", 0.494, 0.2008, 0.828], ["Ti", 0.7194, 0.3909, 0.9016], ["O", 0.881, 0.8792, 0.9837], ["O", 0.147, 0.5723, 0.565], ["O", 0.2807, 0.7098, 0.8105], ["O", 0.2632, 0.9498, 0.8659], ["O", 0.5188, 0.8159, 0.7227], ["Mg", 0.0314, 0.4612, 0.6531], ["O", 0.0677, 0.1569, 0.8147], ["O", 0.6634, 0.0175, 0.7318], ["O", 0.0984, 0.0488, 0.6486], ["O", 0.5679, 0.1025, 0.6339], ["O", 0.7819, 0.846, 0.8697], ["Mg", 0.8544, 0.295, 0.6113], ["O", 0.0355, 0.7787, 0.8744], ["Mg", 0.5098, 0.3973, 0.5346], ["O", 0.8105, 0.164, 0.654], ["O", 0.708, 0.2189, 0.4759], ["O", 0.6195, 0.6429, 0.9822], ["Mg", 0.7543, 0.5099, 0.5905], ["O", 0.3576, 0.9773, 0.6628], ["Ti", 0.3034, 0.617, 0.5825], ["O", 0.3125, 0.7646, 0.5551], ["O", 0.4847, 0.745, 0.8812], ["O", 0.7858, 0.1048, 0.8176], ["Mg", 0.9482, 0.478, 0.8371], ["O", 0.0274, 0.0458, 0.5684], ["O", 0.3554, 0.4114, 0.7551], ["Mg", 0.7399, 0.0648, 0.6107], ["O", 0.9163, 0.8859, 0.7007], ["O", 0.3707, 0.3625, 0.4477], ["Mg", 0.6676, 0.7843, 0.5986], ["O", 0.7125, 0.3966, 0.6336], ["O", 0.7745, 0.6594, 0.6263], ["Mg", 0.7326, 0.5351, 0.6753], ["Mg", 0.1612, 0.0784, 0.9106], ["O", 0.1202, 0.1231, 0.9819], ["O", 0.204, 0.1885, 0.4706], ["O", 0.1237, 0.4468, 0.8082], ["Mg", 0.8541, 0.9352, 0.9193], ["O", 0.8221, 0.9025, 0.6042], ["O", 0.022, 0.5324, 0.892], ["Ti", 0.2995, 0.3378, 0.7038], ["Ti", 0.4296, 0.3468, 0.8095], ["Mg", 0.4422, 0.8747, 0.5209], ["O", 0.0583, 0.8574, 0.801], ["Ti", 0.155, 0.3036, 0.8358], ["Mg", 0.0767, 0.3789, 0.9212], ["O", 0.0302, 0.6555, 0.6481], ["O", 0.5207, 0.8867, 0.806], ["Ti", 0.5973, 0.8317, 0.8542], ["O", 0.0958, 0.2649, 0.5513], ["Ti", 0.7072, 0.5441, 0.8005], ["Mg", 0.3559, 0.8446, 0.917], ["O", 0.7226, 0.0158, 0.9555], ["O", 0.7147, 0.6839, 0.4682], ["Mg", 0.0476, 0.4311, 0.5399]]}, "definitions": "The barrier for holes is the channel's valence edge less the insulator's, and that for electrons is the insulator's conduction edge less the channel's. By our own rule, the glass's valence edge passes over one filled level for every 20 anions, which in oxides usually puts it 0.2 to 0.7 eV under the highest, and with nitrogen can put it further. Its conduction edge passes over up to as many empty levels that are spread over fewer than ten atoms.", "run_times": ["r²SCAN and HSE06 on the channel's crystal in our DFT code (8 atoms): 26 s on 16 vCPUs (Intel Xeon).", "melt, quench and vibrations of the glass with PET-MAD, 6 runs (120 atoms): 4,976 to 8,808 s each on 4 vCPUs (AMD EPYC).", "r²SCAN relaxation of the glass in our DFT code, 6 runs (120 atoms): 245 to 860 s each on 16 vCPUs (AMD EPYC, Intel Xeon).", "levels of the glass in our DFT code, once with HSE06 and twice with dielectric-dependent PBE0, 6 runs (120 atoms): 356 to 1,437 s each on 16 vCPUs (AMD EPYC, Intel Xeon).", "melt and quench of the insulator on the channel with PET-MAD, 10 runs (236 atoms): 998 to 1,651 s each on 16 vCPUs (AMD EPYC, Intel Xeon).", "r²SCAN relaxation of the stack in our DFT code, 10 runs (236 atoms): 162 to 454 s each on 16 vCPUs (Intel Xeon)."]}